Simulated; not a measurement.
{"formula": "Cs4KPu3O12", "space_group": "Immm", "property": "effective masses", "method": {"name": "r²SCAN without spin–orbit coupling or phonons, as the bare bands' conductivity masses, averaged over each edge's carriers at 300 K", "program": "The DFT code and BoltzTraP2 26.3.1"}, "notes": ["A carrier's mass is the harmonic mean over directions.", "The distance to the next band is the least at one k-point, among the states within 0.1 eV of the edge.", "A density-of-states mass is that of one band with both spins which would hold as many carriers.", "The moments are held in their order, which a real crystal may have lost at 300 K. Another order, even of nearly the same energy, can halve or double a heavy mass.", "In reality an actinide's 5f bands are much changed by spin–orbit coupling and by correlation, which are left out, so the figures for any edge that is made of them are only a rough guide.", "Coordinates of k are in the reciprocal axes of the conventional cell.", "The remaining notes are on the crystal's structure and ground state.", "A partly filled 5f shell has several states in r²SCAN, and a calculation can end in one that is up to 0.1 eV per atom above the lowest, with another gap and another ranking of the magnetic orders. An order of the 5f electrons can distort a crystal far more here than it really does: in our tests it strained a cubic one by 3.5%.", "r²SCAN puts the filled 5f levels of plutonium too high and the empty ones too low, so the real gap may be much wider than r²SCAN's, as it was by 1.5 to 2 eV in our tests of three dioxides.", "The ground state's two gaps alone don't show whether spin–orbit coupling has inverted the bands.", "With spin–orbit coupling a gap in r²SCAN is usually too narrow, unless the bands are inverted, so it needn't be nearer the real one than the gap without.", "r²SCAN can choose the wrong magnetic order, or give one to a crystal that really has none."], "caution": "Some of these results are doubtful; see the notes after them.", "structure": {"cell": {"a": 8.898, "b": 8.91, "c": 8.986}, "sites": [["Cs", "8k", 0.25, 0.25, 0.25], ["K", "2a", 0, 0, 0], ["Pu", "2b", 0, 0.5, 0.5], ["Pu", "2c", 0.5, 0.5, 0], ["Pu", "2d", 0.5, 0, 0.5], ["O", "4e", 0.295, 0, 0], ["O", "4f", 0.2533, 0.5, 0], ["O", "4g", 0, 0.2937, 0], ["O", "4h", 0, 0.2626, 0.5], ["O", "4i", 0, 0, 0.297], ["O", "4j", 0.5, 0, 0.2739]], "relaxed_in": "r²SCAN", "starting_structure": "a calculated one from the Alexandria database"}, "values": {"electron_mass_mₑ": 2.9, "electron_masses_by_direction_mₑ": {"along c": 2.8, "along a": 2.9, "along b": 3.1}, "electron_density_of_states_mass_mₑ": 1.8, "effective_density_of_conduction_states_at_300_K_per_cm3": 6.1e+19, "conduction_bottom_at": "Γ", "distance_to_the_next_conduction_band_of_its_spin_eV": 0.27, "distance_to_the_conduction_bottom_of_the_other_spin_eV": 0.4, "hole_mass_mₑ": 5.4, "hole_masses_by_direction_mₑ": {"along b": 2.2, "along c": 14, "along a": 36}, "hole_density_of_states_mass_mₑ": 5.0, "effective_density_of_valence_states_at_300_K_per_cm3": 2.8e+20, "valence_top_at": "zone-boundary point k = (0.5, 0.5, 0.5)", "distance_to_the_next_valence_band_of_its_spin_eV": 0.01, "distance_to_the_valence_top_of_the_other_spin_eV": 0.83}, "ground_state": {"method": "r²SCAN", "program": "dft", "energy_above_hull_meV_per_atom": 0, "magnetic_order": "ferrimagnetic"}, "notes_on_the_results": {"notes": ["Spin–orbit coupling, which is left out, takes much of r²SCAN's gap, so the real masses may be far from these, and even several times lighter.", "The gap of these bands, 0.41 eV, is well under HSE06's, 2.15, so their edges may be other states than the real ones, or have other shapes.", "The remaining notes are on the crystal's structure and ground state.", "The crystal's relaxation began in space group Im-3m with 20 atoms in the primitive cell, and didn't keep that symmetry.", "The ground state's moments on plutonium are the spins alone, without the orbital moments that spin–orbit coupling brings. The real moments on plutonium, and their order, may be quite different, or they may vanish."], "on_the_method": {"known_error": "We have no test on magnets or on bands as narrow as its holes', whose masses depend strongly on the functional, and whose real carriers often hop as small polarons."}}, "run_times": {"this_property": ["r²SCAN single point with band energies, 5 runs (20 atoms, 108 k-points, spin-polarised): from 30 s (bands at 38 k-points) to 2.4 min (bands at 320 k-points) on 16 vCPUs, summing to 6.8 min.", "BoltzTraP2, band interpolation and Boltzmann transport (20 atoms, 7 bands, 281 irreducible k-points): 4 s on 4 vCPUs (AMD EPYC).", "Together these used 1.8 vCPU-hours."]}}